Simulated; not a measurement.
{"formula": "SmHoY2N4", "space_group": "P2/m", "property": "relaxed structure and formation energy", "method": {"name": "r²SCAN", "program": "our DFT code", "known_error": "On compounds of trivalent lanthanides with 4f in the core in our tests, it missed measured volumes by 1.5% and five formation enthalpies by 0.1 eV per atom on average. Its competing phases and elements may have used any of our builds. Put on one zero, their energies agreed within 0.13 meV per atom in nine of ten, but about one magnetic run in fifty ended in another state."}, "notes": ["A learned potential took the relaxation's first steps, and DFT finished it. No distortion of lower symmetry was looked for, except any that an order of spins or orbitals brings, so the crystal may be unstable against one.", "The hull is built from a list of measured and predicted phases of these elements, in the same method. Most of those were relaxed by a learned potential and then loosely by DFT, which in a few left the potential's cell as it was.", "A label such as Y1 counts that element's sites, in the structure's order.", "Our list of phases has no other structure of this formula, so none was compared.", "Sm and Ho are calculated as trivalent, with their 4f electrons held in the core, so those moments and levels are left out. Their PAW files are pslibrary's, regenerated with an added f projector that was set by agreement with VASP.", "Holding 4f in the core leaves false steps in formation energy from one lanthanide to the next. The energy above the hull mostly cancels these steps. A frozen 4f shell overstates the lanthanides' contraction. In our r²SCAN tests against measured cells, insulators' volumes were typically 2% too large with Pr or Nd and 1 to 2% too small with Dy to Tm, against 0.5% too large with Y, La or Lu. Sm's empty 4f level may really lie below the conduction band, and narrow the gap."], "caution": "Some of these results are doubtful; see the notes after them.", "values": {"formation_energy_eV_per_atom": -1.914, "energy_above_hull_meV_per_atom": 13, "band_gap_eV": 0.41, "gap_is_direct": true, "least_direct_gap_eV": 0.41, "density_g_per_cm3": 7.63, "volume_Å3_per_atom": 14.94, "magnetic_order_without_4f_moments": "none", "dimensions_of_bonding": 3, "is_polar": false, "nearest_neighbours_Å": {"Y–N": 2.44, "Ho–N": 2.46, "Sm–N": 2.49}, "neighbours": {"Sm": "6 N at 2.49 Å, 2 Sm at 3.48 Å, 6 Y at 3.48 Å and 4 Ho at 3.48 Å [SmN₆ octahedron]", "Ho": "6 N at 2.46 Å, 2 Ho at 3.48 Å, 6 Y at 3.48 Å and 4 Sm at 3.48 Å [HoN₆ octahedron]", "Y1": "6 N at 2.47 Å, 6 Y at 3.48 Å, 4 Sm at 3.48 Å and 2 Ho at 3.48 Å [YN₆ octahedron]", "Y2": "6 N at 2.44 Å, 6 Y at 3.48 Å, 4 Ho at 3.48 Å and 2 Sm at 3.48 Å [YN₆ octahedron]", "N1": "3 Y (1 at 2.44 and 2 at 2.47 Å), 2 Ho at 2.46 Å and 1 Sm at 2.49 Å", "N2": "3 Y (2 at 2.44 and 1 at 2.47 Å), 1 Ho at 2.46 Å and 2 Sm at 2.49 Å"}, "lowest_mixture_of_other_formulas": [{"formula": "YN", "space_group": "Fm-3m", "share_of_atoms": 0.5, "formation_energy_eV_per_atom": -1.959, "structure_is_from": "the Materials Project"}, {"formula": "HoN", "space_group": "Fm-3m", "share_of_atoms": 0.25, "formation_energy_eV_per_atom": -2.043, "structure_is_from": "the Materials Project"}, {"formula": "SmN", "space_group": "Fm-3m", "share_of_atoms": 0.25, "formation_energy_eV_per_atom": -1.745, "structure_is_from": "the Materials Project"}], "energy_above_that_mixture_meV_per_atom": 13}, "structure": {"cell": {"a": 6.034, "b": 3.483, "c": 6.034, "beta": 109.47}, "sites": [["Sm", "1a", 0, 0, 0], ["Ho", "1f", 0, 0.5, 0.5], ["Y", "1e", 0.5, 0.5, 0], ["Y", "1g", 0.5, 0, 0.5], ["N", "2m", 0.2508, 0, 0.7464], ["N", "2n", 0.2538, 0.5, 0.2553]], "relaxed_in": "r²SCAN", "before_relaxation": {"source": "a calculated one from the Alexandria database", "space_group": "P2/m", "cell": {"a": 6.061, "b": 3.501, "c": 6.062, "beta": 109.44}, "sites": [["Sm", "1a", 0, 0, 0], ["Ho", "1f", 0, 0.5, 0.5], ["Y", "1e", 0.5, 0.5, 0], ["Y", "1g", 0.5, 0, 0.5], ["N", "2m", 0.2505, 0, 0.7464], ["N", "2n", 0.2534, 0.5, 0.2549]]}}, "notes_on_the_results": {"notes": ["With a gap as narrow as this crystal's, r²SCAN can put the wrong valley lowest, as it does in Ge.", "Through its 6 N, Sm shares edges with 2 Sm, 4 Ho and 6 Y, and corners with 6 Y. Through its 6 N, Ho shares edges with 4 Sm, 2 Ho and 6 Y, and corners with 6 Y. Through its 6 N, Y1 shares edges with 4 Sm, 2 Ho and 6 Y, and corners with 6 Ho. Through its 6 N, Y2 shares edges with 2 Sm, 4 Ho and 6 Y, and corners with 6 Sm.", "The formation energy is relative to rhombohedral Sm, hcp Ho (taken without spin, though weak 5d moments would lower that metal by about 20 meV per atom in r²SCAN with 4f frozen), hcp Y (ferromagnetic in r²SCAN, unlike the real metal; the moments lower that metal by about 40 meV per Y atom) and N₂ molecules.", "No moments survive from a start with parallel spins.", "The band gap is direct, at Γ. The conduction bands are as low at the zone-boundary point k = (0.5, 0.5, −0.5), to within 0.01 eV. Here k is in the reciprocal axes of the conventional cell.", "In r²SCAN, a gap as narrow as this crystal's is often half the real one, or less."]}, "run_times": {"relaxation_and_ground_state": ["The learned potential PET-OMat, first guess at the structure, which DFT may not use (8 atoms): 7 s on 4 vCPUs (AMD EPYC).", "Our DFT code, r²SCAN single point, 3 runs (8 atoms): from 13 s (80 k-points, spin-polarised) to 19 s (384 k-points) on 4 vCPUs (Intel Xeon), summing to 50 s.", "Our DFT code, r²SCAN relaxation (8 atoms, 144 k-points, 6 steps): 19 s on 4 vCPUs (Intel Xeon).", "Our DFT code, r²SCAN single point with band energies (8 atoms, 225 k-points, bands at 311 k-points): 9 s on 16 vCPUs (Intel Xeon).", "Our DFT code, r²SCAN single point with band energies (8 atoms, 225 k-points, bands at 22 k-points): 16 s on 4 vCPUs (Intel Xeon).", "Together these used 8.5 vCPU-minutes."]}}